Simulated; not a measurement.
{"material": "YSn3", "space_group": "Pm-3m (221)", "method": "Plane-wave PAW DFT in our DFT code, on a perfect, fully ordered crystal, which may really be disordered, or stable only at another pressure or temperature. The main method, r²SCAN, relaxed it at 0 K within its space group, and searched its primitive cell for a lower electronic or magnetic state. Its Fermi surface is in r²SCAN, PBEsol, LAK (the meta-GGA of Lebeda, Aschebrock and Kümmel), HSE06 and r²SCAN with spin–orbit coupling, all from that structure and any moments, with no further search. Spin–orbit coupling is left out unless it's named. The interpolated bands were cut into sheets at a row of energies, for a thermal mean at 295 K, and Chambers's formula was summed over the electrons' semiclassical orbits on them, without magnetic breakdown. Except in any section on phonons, the scattering isn't calculated. Every state is assumed to have either the same mean free path λ or the same relaxation time, whose size then cancels from the weak-field Hall coefficient. In r²SCAN, PBEsol, LAK, HSE06 and r²SCAN with spin–orbit coupling the sheets are the program's coarser ones, since the run with the usual ones failed. The Hall tensors for assumed scattering in r²SCAN, PBEsol, LAK, HSE06 and r²SCAN with spin–orbit coupling, at 295 K, and any bands' parts of them, come instead from further runs, in which our own code summed the weak-field limit of Chambers's formula over the sheets' triangles, with no orbits. Those sheets were cut at the usual accuracy, though in PBEsol and r²SCAN with spin–orbit coupling without the program's optional refinement.", "definitions": "The Hall tensor R is that of E = (R B) × J, and is negative for electrons. Its mean is a third of its trace. The Hall density is 1/|eR|, from that mean, and counts the carriers only for a single round pocket. ρλ is the resistivity times an equal path, and its mean is that of the mean conductivity. The Hall mobility is the size of the mean R over the mean resistivity, so in an anisotropic metal it mixes directions. It's left out where the anisotropy is extreme, or puts it above the mobility for every choice of axes. The ballistic conductance is per area of the named plane. x lies along a, y in the plane of a and b, and z at right angles to both.", "tests": "Our tests, as shares of a Hall tensor's largest component (or of 0.5e-10 m³/C, if that is more), for assumed scattering: in the main method, finer meshes and sheets moved about 4,000 metals' tensors at 0 K by a median 0.3%, about one in 100 by over 10%, and the worst by 56%. Our own sum over the triangles stands in for the orbits where the usual sheets failed, where ρλ differs over tenfold between directions, or where the tensors at 0 and 295 K lie very far apart. In PBEsol, VASP with BoltzTraP2 repeated 131 cells of up to 8 atoms within a median 2.5% for equal paths and 5% for equal times, though a tenth were over about 20% off, and the worst 73%. The finer settings moved the mean transverse magnetoresistance at 100 T nm by a median 0.3% of itself and up to 20%, where it's over 0.001%. HSE06's k-mesh is twice as coarse as the others', and neither it nor the phonons' meshes were tested.", "lab_check": "Our Hall coefficients missed their lab check, which was fixed beforehand for equal paths. In 15 nonmagnetic compounds at room temperature, two of them silicides and none an aluminide, the main method's differed from the measured ones by a median 59%, with one sign wrong, and 5 of 14 elements' signs were wrong too. For equal times the compounds' differed by 57%, with no sign wrong. With the phonons' own scattering they differed by 39%, with no sign wrong, in the 14 that gave a value. Most of the measurements are of films or were read off figures, and three doubtful ones were left out. Other studies of three of our worst misses, which we looked for only afterwards, differ from those used by up to tenfold and lie nearer to ours, so these figures may overstate our errors up to twofold.", "series": ["Crystals in Pm-3m with 3 Sn and 1 X in the primitive cell: Hall coefficients", "Crystals in Pm-3m with 1 Y and 3 X in the primitive cell: Hall coefficients"], "doubts": ["Some of these results are doubtful; see the notes after them."], "with_the_phonons'_scattering": {"method": "The linearised Boltzmann equation was solved at 295 K, at each functional's own 0 K lattice and without spin–orbit coupling, with harmonic phonons and their couplings from density-functional perturbation theory. It leaves out thermal expansion, anharmonicity, defects and all other scattering. The mean free path is ρλ over the resistivity, averaged over three axes.", "doubts": ["Some of these results are doubtful; see the notes after them."], "by_method": {"r²SCAN": {"Hall_coefficient_1e-10_m3_C": -0.257, "resistivity_uohm_cm": 28.1, "mean_free_path_nm": 3.24, "Hall_mobility_cm2_V_s": 0.91, "cell_lengths_A": [4.697, 4.697, 4.697]}, "PBEsol": {"Hall_coefficient_1e-10_m3_C": 0.012, "resistivity_uohm_cm": 21.3, "mean_free_path_nm": 4.26, "cell_lengths_A": [4.645, 4.645, 4.645]}, "RPBE": {"Hall_coefficient_1e-10_m3_C": 0.065, "resistivity_uohm_cm": 26.1, "mean_free_path_nm": 3.69, "Hall_mobility_cm2_V_s": 0.25, "cell_lengths_A": [4.771, 4.771, 4.771]}}, "the_resistivity's_lab_check": "This method missed its lab check. At room temperature the main method differed from the measured phonon-limited resistivities of 10 compounds by a factor of 1.6 on average (7 too low). Studies of one compound can differ by 70%. It differed from 16 less certain values, most of which include defects' resistance, by a factor of 1.9 on average (15 too low).", "notes_on_the_results": {"doubts": ["In PBEsol and RPBE the program puts the Hall tensor's numerical error at over 5%.", "With the phonons' scattering, the methods disagree on the mean Hall coefficient's sign.", "In r²SCAN, PBEsol and RPBE the program warned that its phonons hadn't converged with their meshes."]}}, "Hall_coefficient_at_295_K_for_assumed_scattering_1e-10_m3_C": {"r²SCAN": {"equal_mean_free_paths": -0.47, "equal_relaxation_times": -0.295}, "PBEsol": {"equal_mean_free_paths": 0.208, "equal_relaxation_times": 0.121}, "LAK": {"equal_mean_free_paths": -0.598, "equal_relaxation_times": -0.416}, "HSE06": {"equal_mean_free_paths": -0.356, "equal_relaxation_times": -0.207}, "r²SCAN with spin–orbit coupling": {"equal_mean_free_paths": 0.803, "equal_relaxation_times": 0.53}}, "its_mean_for_equal_paths": {"sign": "The methods disagree on its sign.", "range_across_methods_1e-10_m3_C": 1.4, "as_percent_of_their_mean_size": 290.0}, "by_band_in_r²SCAN_for_equal_paths": {"about": "The bands near the Fermi level, upwards in energy, but for those with next to no part. Two that a screw axis sticks together on a face of the zone count as one.", "bands": [{"percent_of_the_conductivity": 3.0, "part_of_the_mean_Hall_coefficient_1e-10_m3_C": 0.212}, {"percent_of_the_conductivity": 86.1, "part_of_the_mean_Hall_coefficient_1e-10_m3_C": 0.756}, {"percent_of_the_conductivity": 10.9, "part_of_the_mean_Hall_coefficient_1e-10_m3_C": -1.44}]}, "magnetoresistance": {"about": "The rise of the resistivity in a field, in % and to no finer than 0.001, for equal paths. It depends only on the field times the path. A mean is over fields and currents along x, y and z. These values have no lab check.", "transverse_mean": {"r²SCAN": {"100 T nm": 2.5, "1000 T nm": 54.0}, "PBEsol": {"100 T nm": 2.6, "1000 T nm": 53.0}, "LAK": {"100 T nm": 2.4, "1000 T nm": 52.0}, "HSE06": {"100 T nm": 2.5, "1000 T nm": 53.0}, "r²SCAN with spin–orbit coupling": {"100 T nm": 2.1, "1000 T nm": 49.0}}, "longitudinal_mean": {"r²SCAN": {"100 T nm": 1.8, "1000 T nm": 25.0}, "PBEsol": {"100 T nm": 1.9, "1000 T nm": 28.0}, "LAK": {"100 T nm": 1.8, "1000 T nm": 24.0}, "HSE06": {"100 T nm": 1.8, "1000 T nm": 25.0}, "r²SCAN with spin–orbit coupling": {"100 T nm": 1.5, "1000 T nm": 25.0}}}, "Fermi_surface": {"r²SCAN": {"rho_lambda_1e-16_ohm_m2": 9.11, "mean_speed_1e5_m_s": 10.9, "ballistic_conductance_1e15_S_m2": {"(001)": 0.841, "(110)": 0.811, "(111)": 0.805}}, "PBEsol": {"rho_lambda_1e-16_ohm_m2": 9.31, "mean_speed_1e5_m_s": 10.2, "ballistic_conductance_1e15_S_m2": {"(001)": 0.823, "(110)": 0.793, "(111)": 0.79}}, "LAK": {"rho_lambda_1e-16_ohm_m2": 8.95, "mean_speed_1e5_m_s": 11.3, "ballistic_conductance_1e15_S_m2": {"(001)": 0.859, "(110)": 0.825, "(111)": 0.818}}, "HSE06": {"rho_lambda_1e-16_ohm_m2": 9.12, "mean_speed_1e5_m_s": 11.7, "ballistic_conductance_1e15_S_m2": {"(001)": 0.84, "(110)": 0.81, "(111)": 0.804}}, "r²SCAN with spin–orbit coupling": {"rho_lambda_1e-16_ohm_m2": 9.57, "mean_speed_1e5_m_s": 10.2, "ballistic_conductance_1e15_S_m2": {"(001)": 0.799, "(110)": 0.773, "(111)": 0.765}}}, "at_0_K": {"Hall_coefficient_1e-10_m3_C": {"r²SCAN": {"equal_mean_free_paths": -0.544, "equal_relaxation_times": -0.345}}, "largest_change_of_a_component_with_finer_meshes_and_sheets_in_r²SCAN": {"equal_mean_free_paths": {"1e-10_m3_C": 0.007, "percent_of_the_largest_component": 1.3}, "equal_relaxation_times": {"1e-10_m3_C": 0.001, "percent_of_the_largest_component": 0.2}}}, "second_code": {"method": "VASP 6.6.1's PBEsol bands on the same structure, interpolated by BoltzTraP2 and summed at 295 K by our own code. That interpolation converges slowly where bands cross, so its values on a coarser mesh are given too.", "Hall_coefficient_1e-10_m3_C_from_1540_distinct_k_points": {"equal_mean_free_paths": 0.571, "equal_relaxation_times": 0.402}, "Hall_coefficient_1e-10_m3_C_from_680_distinct_k_points": {"equal_mean_free_paths": 0.85, "equal_relaxation_times": 0.6}, "largest_difference_from_dft's_PBEsol_as_percent_of_its_largest_component": {"equal_mean_free_paths": 170.0, "equal_relaxation_times": 230.0}}, "copper_calculated_likewise": {"Hall_coefficient_at_295_K_1e-10_m3_C": {"with_the_phonons'_scattering": {"r²SCAN": -0.399, "PBEsol": -0.389, "RPBE": -0.477}, "equal_mean_free_paths": {"r²SCAN": -0.357, "PBEsol": -0.358, "LAK": -0.35, "HSE06": -0.375}, "equal_relaxation_times": {"r²SCAN": -0.452, "PBEsol": -0.453, "LAK": -0.444, "HSE06": -0.472}}, "transverse_magnetoresistance_at_100_T_nm_percent": {"r²SCAN": 0.027, "PBEsol": 0.027, "LAK": 0.027, "HSE06": 0.028}}, "structure_in_r²SCAN": {"conventional_cell": {"lengths_A": [4.6965, 4.6965, 4.6965], "angles_deg": [90.0, 90.0, 90.0]}, "primitive_vectors_A": [[4.6965, 0.0, 0.0], [0.0, 4.6965, 0.0], [0.0, 0.0, 4.6965]], "fractional_sites": [["Y", 0.0, 0.0, 0.0], ["Sn", 0.0, 0.5, 0.5], ["Sn", 0.5, 0.0, 0.5], ["Sn", 0.5, 0.5, 0.0]]}, "notes_on_the_results": {"doubts": ["The mean Hall coefficient's sign depends on the scattering: r²SCAN's for equal paths is the opposite of that for the phonons' own scattering in RPBE, and so may be wrong.", "In r²SCAN its bands' parts of the mean Hall coefficient for equal paths nearly cancel, so unequal scattering could change even its sign."]}, "run_times": ["r²SCAN relaxation of the crystal, with a search for lower electronic states, in our DFT code (4 atoms): 20 s on 32 vCPUs (AMD EPYC).", "r²SCAN Fermi sheets at 295 K, with their orbits in a magnetic field, in our DFT code, in which at least one calculation stopped for want of memory: 21 s on 16 vCPUs (Intel Xeon).", "r²SCAN Fermi sheets at 295 K, with their orbits in a magnetic field, in our DFT code (4 atoms): 252 s on 16 vCPUs (Intel Xeon).", "r²SCAN Fermi sheets at 0 K, with their orbits in a magnetic field, in our DFT code, 2 runs (4 atoms): 84 to 159 s each on 16 vCPUs (AMD EPYC, Intel Xeon).", "PBEsol Fermi sheets at 295 K, with their orbits in a magnetic field, in our DFT code, in which at least one calculation stopped for want of memory: 16 s on 16 vCPUs (AMD EPYC).", "PBEsol Fermi sheets at 295 K, with their orbits in a magnetic field, in our DFT code (4 atoms): 219 s on 16 vCPUs (Intel Xeon).", "LAK Fermi sheets at 295 K, with their orbits in a magnetic field, in our DFT code, in which at least one calculation stopped for want of memory, 2 runs: 25 to 42 s each on 16 vCPUs (AMD EPYC, AMD EPYC 9755).", "LAK Fermi sheets at 295 K, with their orbits in a magnetic field, in our DFT code (4 atoms): 46 s on 32 vCPUs (AMD EPYC).", "HSE06 Fermi sheets at 295 K, with their orbits in a magnetic field, in our DFT code, in which at least one calculation stopped for want of memory: 31 s on 16 vCPUs (AMD EPYC 9755).", "HSE06 Fermi sheets at 295 K, with their orbits in a magnetic field, in our DFT code (4 atoms): 199 s on 16 vCPUs (Intel Xeon).", "r²SCAN with spin–orbit coupling Fermi sheets at 295 K, with their orbits in a magnetic field, in our DFT code, in which at least one calculation stopped for want of memory: 71 s on 16 vCPUs (AMD EPYC).", "r²SCAN with spin–orbit coupling Fermi sheets at 295 K, with their orbits in a magnetic field, in our DFT code (4 atoms): 99 s on 16 vCPUs (Intel Xeon).", "r²SCAN phonons and their Hall coefficient, in our DFT code (4 atoms): 336 s on 32 vCPUs (Intel Xeon).", "PBEsol relaxation of the crystal, with a search for lower electronic states, in our DFT code (4 atoms): 14 s on 32 vCPUs (AMD EPYC).", "PBEsol phonons and their Hall coefficient, in our DFT code (4 atoms): 155 s on 32 vCPUs (AMD EPYC).", "RPBE relaxation of the crystal, with a search for lower electronic states, in our DFT code (4 atoms): 17 s on 32 vCPUs (AMD EPYC).", "RPBE phonons and their Hall coefficient, in our DFT code (4 atoms): 149 s on 32 vCPUs (AMD EPYC).", "r²SCAN Fermi sheets at 295 K, for the sum over their triangles, in our DFT code, 2 runs (4 atoms): 26 to 865 s each on 16 vCPUs (AMD EPYC, Intel Xeon).", "PBEsol Fermi sheets at 295 K, for the sum over their triangles, in our DFT code (4 atoms): 32 s on 16 vCPUs (AMD EPYC).", "LAK Fermi sheets at 295 K, for the sum over their triangles, in our DFT code, 2 runs (4 atoms): 162 to 712 s each on 16 vCPUs (Intel Xeon).", "HSE06 Fermi sheets at 295 K, for the sum over their triangles, in our DFT code, 2 runs (4 atoms): 91 to 428 s each on 16 vCPUs (AMD EPYC, Intel Xeon).", "r²SCAN with spin–orbit coupling Fermi sheets at 295 K, for the sum over their triangles, in our DFT code (4 atoms): 30 s on 16 vCPUs (AMD EPYC)."]}